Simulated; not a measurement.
{"formula": "MnGe2F6", "space_group": "C2/c", "property": "magnetic ground state among collinear orders", "method": {"name": "r²SCAN+U (U = 1.7 eV on Mn)", "program": "dft", "known_error": "On oxides and halides with a U in our tests, it told rightly whether a magnet has a net moment or is an antiferromagnet in 158 of 184, missed measured ordered moments by 0.3 μB on average, and gave an order to 10 of 11 that really have none. Its competing phases and elements may have used one too. Put on one zero, their energies agreed within 0.13 meV per atom in nine of ten, but about one magnetic run in fifty ended in another state."}, "notes": ["The moments are spins alone, and a site's is that within a sphere whose radius is about 0.4 of its atom's shortest bond.", "A label such as F2 counts that element's sites, in the structure's order.", "In our tests on five chlorides and bromides, the gap in r²SCAN with a U was up to 1.5 eV too narrow. We have tested no fluoride, whose gap may be several eV too narrow."], "caution": "Some of these results are doubtful; see the notes after them.", "structure": {"cell": {"a": 9.235, "b": 10.943, "c": 5.589, "beta": 107.5}, "sites": [["Mn", "4e", 0, 0.0833, 0.25], ["Ge", "8f", 0.1529, 0.3759, 0.138], ["F", "8f", 0.1189, 0.3574, 0.4438], ["F", "8f", 0.1249, 0.0662, 0.6338], ["F", "8f", 0.1455, 0.2032, 0.1234]], "relaxed_in": "r²SCAN+U (U = 1.7 eV on Mn)", "starting_structure": "a calculated one from the Alexandria database"}, "values": {"magnetic_order": "ferromagnetic", "kind_of_order_is_decided_in_this_method": false, "net_moment_μB_per_formula_unit": 5.0, "magnetisation_T": 0.43, "site_moments_μB": {"Mn": 4.28, "F2": 0.04}, "list_of_orders": [{"order": "spins opposed in none of the Mn–Mn pairs at 3.34 Å, all at 5.89 Å and all at 7.16 Å", "energy_meV_per_magnetic_atom": -0.1}, {"order": "spins opposed in none of the Mn–Mn pairs at 3.34 Å, half at 5.89 Å and half at 7.16 Å", "energy_meV_per_magnetic_atom": -0.1}, {"order": "parallel spins", "energy_meV_per_magnetic_atom": 0}, {"order": "spins opposed in half of the Mn–Mn pairs at 3.34 Å, none at 5.89 Å and half at 7.16 Å", "energy_meV_per_magnetic_atom": 0.7}, {"order": "spins opposed in all of the Mn–Mn pairs at 3.34 Å, all at 5.89 Å and none at 7.16 Å", "energy_meV_per_magnetic_atom": 1.4}]}, "ground_state": {"method": "r²SCAN+U", "program": "dft", "energy_above_hull_meV_per_atom": 120}, "notes_on_the_results": {"notes": ["By their coarse meshes of k-points, the list's energies can be several meV off.", "Another structure of this formula, one built by analogy with a form of MnGe₂O₆, in space group P2_1/c, lies 70 meV per atom below the crystal.", "The magnetic order is undecided, since the lowest states are too close to rank with confidence. One of them has opposed spins and no net moment, and the values are for another.", "No state is clearly lower than this one, of those found from ten collinear starts. The list's distances and energies, per Mn, are from rougher runs with fewer k-points, on the structure relaxed from parallel spins. With the full k-points, and relaxed only where that promised a gain, the best other state lies 0.1 meV per Mn lower. That is so slight that parallel spins are shown by convention. The gap depends on the order: in r²SCAN+U and on the same k-points, another state, with opposed spins and no net moment, has a gap that is 0.18 eV wider. In the rougher runs, an opposed order at +1.4 meV per Mn has a gap in r²SCAN+U that is 0.29 eV wider than parallel spins'. The list leaves out further states, from +0.7 up."]}}